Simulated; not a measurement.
{"formula": "BaIn2P2", "space_group": "P6_3/mmc", "property": "effective masses", "method": {"name": "r²SCAN+rVV10 without spin–orbit coupling or phonons, as the bare bands' conductivity masses, averaged over each edge's carriers at 300 K", "program": "The DFT code and BoltzTraP2 26.3.1", "known_error": "In our tests against HSE06 with spin–orbit coupling, r²SCAN's mean masses were 8% off for the electrons of 12 semiconductors and 13% off for the holes of nine, which were mostly too light."}, "notes": ["A carrier's mass is the harmonic mean over directions.", "The distance to the next band is the least at one k-point, among the states within 0.1 eV of the edge."], "caution": "The crystal's structure or ground state is in some doubt; see the notes after the results.", "values": {"electron_mass_mₑ": 0.42, "electron_masses_by_direction_mₑ": {"in the ab plane": 0.34, "along c": 0.75}, "electron_density_of_states_mass_mₑ": 0.64, "effective_density_of_conduction_states_at_300_K_per_cm3": 1.3e+19, "conduction_bottom_at": "Γ", "distance_to_the_next_conduction_band_eV": 0.0, "hole_mass_mₑ": 0.17, "hole_masses_by_direction_mₑ": {"in the ab plane": 0.45, "along c": 0.074}, "hole_density_of_states_mass_mₑ": 0.23, "effective_density_of_valence_states_at_300_K_per_cm3": 2.8e+18, "valence_top_at": "Γ", "distance_to_the_next_valence_band_eV": 1.05}, "structure": {"cell": {"a": 4.177, "c": 18.349}, "sites": [["Ba", "2a", 0, 0, 0], ["In", "4f", "1/3", "2/3", 0.1743], ["P", "4f", "1/3", "2/3", 0.6148]], "relaxed_in": "r²SCAN+rVV10", "starting_structure": "a guess, made by putting other elements into another crystal's structure, and relaxing or resizing it with learned potentials"}, "ground_state": {"method": "r²SCAN+rVV10", "program": "dft", "energy_above_hull_meV_per_atom": 6, "magnetic_order": "none"}, "notes_on_the_results": {"notes": ["The remaining notes are on the crystal's structure and ground state.", "The crystal lies 6 meV per atom above another structure of this formula, a measured one (COD 2017325) in space group P2_1/m.", "At its size, the gap in r²SCAN+rVV10 is typically 20 to 40% too narrow, by our tests, and can be under half the real one."]}, "run_times": {"this_property": ["r²SCAN+rVV10 single point with band energies, 2 runs (10 atoms, 128 k-points): 14 s (bands at 28 k-points) and 22 s (bands at 40 k-points) on 4 vCPUs (AMD EPYC).", "r²SCAN+rVV10 single point with band energies, 4 runs (10 atoms, 128 k-points): from 11 s (bands at 116 k-points) to 17 s (bands at 320 k-points) on 16 vCPUs (AMD EPYC), summing to 53 s.", "BoltzTraP2, band interpolation and Boltzmann transport (10 atoms, 3 bands, 244 irreducible k-points): 26 s on 4 vCPUs (AMD EPYC).", "Together these used 18 vCPU-minutes."]}}